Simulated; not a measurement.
{"formula": "C10H11CrNO2", "space_group": "P2_1/m", "property": "orbital make-up of the electronic states", "method": {"name": "r²SCAN+rVV10, with Löwdin's projections of the states", "program": "our DFT code", "known_error": "In our tests on 61 crystals, our DFT code and VASP agreed within 0.05 eV on a centre and 1 point on a share nine times in ten, but another choice of orbitals often changes a share by 10 to 60% of itself, and typically moves a centre by 0.1 eV, or by 0.3 for an early metal's d and 0.7 for a metal's p."}, "notes": ["Our DFT code projects the states on free atoms' orbitals, made orthogonal by Löwdin's method, and our own script averages over energy, so counts and shares are approximate.", "A shell's centre is the mean energy of the middle 80% of its filled states, over all its element's atoms, and its marks are the means around their 10% and 90% points. Its count includes its share of the bonds, so a formally empty shell has one too.", "What a shell has below the lowest energy that is counted, as in the 2s bands of N, O and F, is left out, so its count can be short.", "Energies are from the valence-band top, and states are counted down to −12 eV. A shell may have gaps between its marks, so its centre is a mean and needn't be a level. Weight in a distant band can pull a mark far out, and the centre too.", "The shares of the highest filled and the lowest empty state are means over any states that are degenerate with them. Those within 0.3 eV can differ, since a flatter band nearby can outweigh that state.", "The rest of the states lies in shells that aren't named, such as most elements' outer s, or in no orbital, as between the atoms. Most metals' empty p shells aren't projected on, so their neighbours' counts and shares take in part of that weight.", "The remaining notes are on the crystal's structure and ground state.", "In a crystal of molecules, the gap in r²SCAN+rVV10 was typically 35 to 45% narrower than by G₀W₀ in our tests."], "structure": {"cell": {"a": 5.677, "b": 10.385, "c": 8.344, "beta": 96.22}, "sites": [["N", "2e", 0.1816, 0.25, 0.4103], ["H", "2e", 0.5696, 0.25, 0.7843], ["H", "4f", 0.1583, 0.5402, 0.1462], ["H", "4f", 0.189, 0.0488, 0.423], ["H", "4f", 0.1729, 0.1294, 0.611], ["H", "4f", 0.2784, 0.1211, 0.9656], ["H", "4f", 0.4432, 0.1266, 0.5215], ["Cr", "2e", 0.874, 0.25, 0.0913], ["C", "2e", 0.0556, 0.25, 0.2719], ["C", "2e", 0.7551, 0.25, 0.8296], ["C", "4f", 0.129, 0.1817, 0.9264], ["C", "4f", 0.1018, 0.6393, 0.1324], ["C", "4f", 0.2506, 0.1309, 0.4969], ["C", "4f", 0.3164, 0.6316, 0.8302], ["O", "4f", 0.4375, 0.5561, 0.7761]], "relaxed_in": "r²SCAN+rVV10", "starting_structure": "a measured one from the Crystallography Open Database"}, "values": {"filled_shells": {"N 2p": {"electrons_per_atom": 2.8, "centre_eV": -5.67, "lower_mark_eV": -8.8, "upper_mark_eV": -1.0}, "H 1s": {"electrons_per_atom": 0.6, "centre_eV": -6.33, "lower_mark_eV": -9.3, "upper_mark_eV": -4.2}, "Cr 3d": {"electrons_per_atom": 5.1, "centre_eV": -1.63, "lower_mark_eV": -5.7, "upper_mark_eV": 0.0}, "C 2p": {"electrons_per_atom": 2.7, "centre_eV": -5.25, "lower_mark_eV": -8.8, "upper_mark_eV": -1.6}, "O 2p": {"electrons_per_atom": 4.5, "centre_eV": -6.04, "lower_mark_eV": -8.9, "upper_mark_eV": -2.6}}, "shares_within_0.3_eV_of_the_valence_band_top_percent": {"Cr 3d": 56, "C 2p": 16, "O 2p": 16, "N 2p": 8, "H 1s": 2, "the rest": 2}, "shares_within_0.3_eV_of_the_conduction_band_bottom_percent": {"C 2p": 60, "Cr 3d": 29, "O 2p": 3, "H 1s": 1, "the rest": 6}, "shares_of_the_highest_filled_state_percent": {"Cr 3d": 58, "C 2p": 18, "O 2p": 18, "N 2p": 3, "H 1s": 1, "the rest": 2}, "shares_of_the_lowest_empty_state_percent": {"C 2p": 54, "Cr 3d": 31, "O 2p": 3, "H 1s": 3, "the rest": 8}}, "ground_state": {"method": "r²SCAN+rVV10", "program": "our DFT code", "energy_above_hull_meV_per_atom": 326, "magnetic_order": "none"}, "notes_on_the_results": {"notes": ["The remaining notes are on the crystal's structure and ground state.", "Its volume ends 8% smaller than in the measured structure from which it began. The calculation leaves out thermal and zero-point expansion."]}, "run_times": {"this_property": ["Our DFT code, r²SCAN+rVV10 single point with density of states (50 atoms, 45 k-points, 420-point k-mesh for the density of states): 80 s on 16 vCPUs (AMD EPYC)."]}}